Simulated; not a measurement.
{"material": "NbPd₃ on 6H-SiC(000-1)", "family": "contacts to silicon carbide", "design": {"semiconductor": "6H-SiC", "face": "(000-1)", "contact": "NbPd3"}, "name": "NbPd₃ on 6H-SiC(000-1)", "semiconductor": "6H-SiC", "semiconductor_face": "(000-1)", "contact": "NbPd3", "contact_structure": "relaxed from COD 1538101", "contact_space_group": "I4/mmm", "spin": "none, so any magnetic order is left out", "terminating_element": null, "segregated_element": null, "method": "Periodic cells of alternating semiconductor and contact, each with two interfaces and its own orientation of the contact, which takes the strain. The learned potential PET-MAD chose each cell's endings and arrangement. Our DFT code then relaxed all but the semiconductor's middle in r²SCAN (PAW, 480 eV). A barrier joins r²SCAN's Fermi level to the bulk's HSE06 band edges through the electrostatic potential in that middle, with spin–orbit coupling in the valence edge. It is the named face's, and the interface energy is the mean of that face's and the opposite one's. The interface energy is against the bulk semiconductor and the strained contact, whose strain energy is the learned potential's, at the chemical potentials given, which are in the middle of any range that is left free, and against the pure element for any added atoms. That with no reservoir has each cell at the potentials that favour it least, of those that the two crystals allow. A relaxation has settled once its forces are under 0.12 eV/Å and the next step promises under 0.03 eV, or once they are under 0.35 eV/Å and two steps have gained under 0.03 eV.", "check_against_measurements": {"summary": "This method failed its comparison with measurements on such contacts. Against 8 published barriers of cleanly laid or reacted contacts on bare 6H-SiC, it was 0.39 eV off (root mean square), and 0.18 eV too high on average. Seven more, on oxygen-covered 3C-SiC, were 0.71 eV too low. Over all 15, the difference between two contacts was 0.51 eV off, which is worse than the 0.41 eV of predicting none, and had the right sign in only 12 of 23 pairs that differ by 0.2 eV or more. Most compounds, and interface energies, are unchecked. The calculated gaps are 0.11 to 0.14 eV under the measured ones in Hara's thesis (Kyoto University). So these values are this method's, and aren't known to be a real contact's.", "properties": {}}, "notes": ["with one cell, the barrier is that of the arrangement found, and another search could give a different one", "on this polar face the barrier is rough, as the potential's slope in the semiconductor's middle is followed in a straight line to the face", "every interface is clean and at 0 K; the search lets the outer 3 to 4 Å of each crystal mix, which for a reactive metal can take up most or all of the contact, as that may be only 11 Å thick", "the search is short and can miss the lowest arrangement, and the barriers have no image lowering or band bending", "the k-mesh is shifted to leave out the zone's centre, so states at a band's very edge aren't sampled; a negative barrier means that the Fermi level lies in the band, and its size is rough", "VASP supplied the band edges' small steps from the k-mesh to the true extrema, and the spin–orbit shift", "the search could add or remove outer atoms, so the element that meets the contact needn't be the one that usually ends this face"], "electron_barrier_eV": 0.63, "hole_barrier_eV": 2.28, "hse06_band_gap_eV": 2.91, "interface_energy_J_per_m2": 1.38, "interface_energy_with_no_reservoir_J_per_m2": 2.05, "values_are": "means over the cells", "cells_without_a_result": 0, "barrier_standard_error_eV": 0.27, "barrier_standard_error_is": "from the 0.27 eV by which such a contact's cells usually scatter", "chemical_potentials_against_the_elements_eV": {"Si": -0.36, "C": -0.36, "Nb": -0.89, "Pd": -0.3}, "cells": [{"contact_face": "(001)", "contact_strains_percent": [0.4, -3.4], "area_angstrom2": 73.8, "formula": "C72Nb15Pd55Si81", "electron_barrier_eV": 0.63, "hole_barrier_eV": 2.28, "interface_energy_J_per_m2": 1.38, "rough_electron_barrier_at_the_opposite_face_eV": 1.47, "k_mesh": [6, 2, 1], "largest_force_eV_per_angstrom": 0.065, "relaxation_settled": true, "thickest_mixed_layer_angstrom": 0.0, "contact_atoms": 70, "contact_atoms_over_3.6_angstrom_from_the_semiconductors": 50, "structure_from_the_learned_potential": {"lattice_angstrom": [[4.615, 2.664, 0.0], [-9.23, 10.658, 0.0], [4.71, -2.264, 36.502]], "species": ["Nb", "Nb", "Nb", "Nb", "Nb", "Pd", "Pd", "Pd", "Pd", "Pd", "Pd", "Pd", "Pd", "Pd", "Pd", "Pd", "Pd", "Pd", "Pd", "Pd", "Si", "Si", "Si", "Si", "Si", "Si", "Si", "Si", "Si", "C", "C", "C", "C", "C", "C", "C", "C", "C", "Si", "Si", "Si", "Si", "Si", "Si", "Si", "Si", "Si", "C", "C", "C", "C", "C", "C", "C", "C", "C", "Si", "Si", "Si", "Si", "Si", "Si", "Si", "Si", "Si", "C", "C", "C", "C", "C", "C", "C", "C", "C", "Si", "Si", "Si", "Si", "Si", "Si", "Si", "Si", "Si", "C", "C", "C", "C", "C", "C", "C", "C", "C", "Si", "Si", "Si", "Si", "Si", "Si", "Si", "Si", "Si", "C", "C", "C", "C", "C", "C", "C", "C", "C", "Si", "Si", "Si", "Si", "Si", "Si", "Si", "Si", "Si", "C", "C", "C", "C", "C", "C", "C", "C", "C", "Si", "Si", "Si", "Si", "Si", "Si", "Si", "Si", "Si", "C", "C", "C", "C", "C", "C", "C", "C", "C", "Si", "Si", "Si", "Si", "Si", "Si", "Si", "Si", "Si", "C", "C", "C", "C", "C", "C", "C", "C", "C", "Si", "Si", "Si", "Si", "Si", "Si", "Si", "Si", "Si", "Pd", "Pd", "Pd", "Pd", "Pd", "Pd", "Pd", "Pd", "Pd", "Pd", "Pd", "Pd", "Pd", "Pd", "Pd", "Nb", "Nb", "Nb", "Nb", "Nb", "Pd", "Pd", "Pd", "Pd", "Pd", "Pd", "Pd", "Pd", "Pd", "Pd", "Pd", "Pd", "Pd", "Pd", "Pd", "Nb", "Nb", "Nb", "Nb", "Nb", "Pd", "Pd", "Pd", "Pd", "Pd", "Pd", "Pd", "Pd", "Pd", "Pd"], "cartesian_positions_angstrom": [[-4.845, 7.531, -14.715], [1.645, 1.681, -14.722], [-2.083, 2.719, -14.717], [-3.881, 11.271, -14.722], [-1.1, 6.493, -14.688], [-6.201, 9.937, -14.682], [3.945, 3.004, -14.684], [-3.446, 5.138, -14.665], [0.238, 4.081, -14.676], [-2.506, 8.865, -14.67], [-3.014, 6.992, -12.723], [-1.634, 4.572, -12.722], [-4.278, 9.46, -12.712], [-0.12, 2.248, -12.715], [-5.859, 11.756, -12.69], [-8.148, 10.39, -12.689], [2.183, 3.593, -12.653], [-6.578, 8.119, -12.641], [0.663, 5.917, -12.586], [-0.7, 8.308, -12.578], [-0.006, 7.104, -10.448], [-1.554, 9.758, -10.448], [1.519, 4.436, -10.448], [-7.693, 9.77, -10.417], [3.075, 1.778, -10.414], [-0.006, 1.785, -10.391], [-4.611, 9.763, -10.386], [-3.069, 7.116, -10.371], [-1.528, 4.446, -10.373], [-4.616, 6.221, -9.78], [-3.077, 3.554, -9.781], [-6.157, 8.883, -9.775], [3.074, 3.552, -9.776], [1.536, 0.894, -9.768], [-4.613, 11.545, -9.767], [-1.532, 6.224, -9.755], [0.003, 3.56, -9.752], [-3.071, 8.884, -9.75], [-4.617, 6.218, -7.872], [1.537, 6.218, -7.873], [-6.155, 8.881, -7.871], [3.074, 3.554, -7.872], [-7.691, 11.547, -7.867], [-4.614, 11.549, -7.866], [-1.534, 6.22, -7.861], [0.003, 3.556, -7.862], [-3.073, 8.885, -7.86], [-3.077, 5.33, -7.256], [-4.615, 7.994, -7.254], [-6.152, 10.658, -7.254], [-1.539, 2.666, -7.254], [4.614, 2.667, -7.253], [1.54, 2.665, -7.249], [0.003, 5.332, -7.247], [-1.536, 7.996, -7.246], [-3.076, 10.661, -7.248], [-6.152, 10.658, -5.353], [-4.614, 7.994, -5.353], [-3.075, 10.66, -5.35], [-3.076, 5.33, -5.354], [-1.536, 7.995, -5.349], [-1.538, 2.666, -5.353], [0.002, 5.33, -5.35], [0.001, 0.002, -5.353], [1.54, 2.665, -5.351], [1.54, 0.888, -4.722], [-6.152, 8.882, -4.721], [-4.615, 11.547, -4.722], [-4.613, 6.218, -4.721], [-3.076, 8.882, -4.722], [1.54, 6.218, -4.721], [-1.538, 6.218, -4.721], [3.078, 3.554, -4.722], [0.001, 3.553, -4.722], [1.538, 0.888, -2.831], [-6.153, 8.882, -2.831], [-4.615, 11.546, -2.831], [-4.615, 6.217, -2.831], [-3.077, 8.882, -2.831], [1.538, 6.217, -2.831], [-1.538, 6.217, -2.831], [3.077, 3.553, -2.831], [0.0, 3.553, -2.831], [0.0, 1.776, -2.204], [-7.692, 9.77, -2.204], [-6.153, 12.434, -2.204], [-1.538, 9.77, -2.204], [-4.615, 9.77, -2.204], [0.0, 7.105, -2.204], [-3.077, 7.105, -2.204], [1.538, 4.441, -2.204], [-1.538, 4.441, -2.204], [0.0, 1.776, -0.317], [-7.692, 9.77, -0.317], [-6.153, 12.434, -0.317], [-1.538, 9.77, -0.317], [-4.615, 9.77, -0.317], [0.0, 7.105, -0.317], [-3.077, 7.105, -0.317], [1.538, 4.441, -0.317], [-1.538, 4.441, -0.317], [-6.153, 10.658, 0.307], [-4.615, 7.993, 0.307], [-3.077, 10.658, 0.307], [-3.077, 5.329, 0.307], [-1.538, 7.993, 0.307], [-1.538, 2.664, 0.307], [0.0, 5.329, 0.307], [0.0, 0.0, 0.307], [1.538, 2.664, 0.307], [-6.153, 10.658, 2.2], [-4.615, 7.993, 2.2], [-3.077, 10.658, 2.2], [-3.077, 5.329, 2.2], [-1.538, 7.993, 2.2], [-1.538, 2.664, 2.2], [0.0, 5.329, 2.2], [0.0, 0.0, 2.2], [1.538, 2.664, 2.2], [0.0, 1.776, 2.831], [-7.692, 9.77, 2.831], [-6.153, 12.434, 2.831], [-1.538, 9.77, 2.831], [-4.615, 9.77, 2.831], [0.0, 7.105, 2.831], [-3.077, 7.105, 2.831], [1.538, 4.441, 2.831], [-1.538, 4.441, 2.831], [-0.006, 1.774, 4.727], [-7.688, 9.779, 4.705], [-6.156, 12.431, 4.713], [-1.538, 9.768, 4.71], [-4.608, 9.764, 4.704], [-0.006, 7.11, 4.71], [-3.078, 7.096, 4.72], [1.541, 4.429, 4.713], [-1.534, 4.442, 4.715], [1.533, 0.897, 5.368], [-6.152, 8.885, 5.327], [-4.607, 11.546, 5.313], [-4.627, 6.219, 5.371], [-3.069, 8.869, 5.345], [1.532, 6.211, 5.313], [-1.532, 6.218, 5.364], [3.074, 3.535, 5.38], [0.004, 3.555, 5.366], [1.519, 6.206, 7.171], [-4.595, 11.537, 7.174], [-6.155, 8.891, 7.197], [-3.068, 8.866, 7.226], [-1.532, 6.215, 7.256], [0.0, 3.563, 7.258], [1.532, 0.9, 7.263], [-4.635, 6.228, 7.27], [3.08, 3.524, 7.284], [-3.092, 5.327, 7.797], [-1.548, 2.649, 7.801], [-6.145, 10.676, 7.802], [-3.056, 10.641, 7.805], [-4.625, 8.017, 7.859], [-9.204, 10.623, 7.885], [0.006, 5.337, 7.916], [-1.548, 7.979, 7.941], [1.517, 2.67, 7.961], [-2.944, 4.966, 9.603], [-1.792, 2.96, 9.603], [-5.8, 10.714, 9.639], [-3.255, 10.548, 9.682], [-4.728, 8.458, 9.695], [-4.452, 12.877, 9.74], [0.226, 5.498, 9.857], [-1.583, 7.924, 9.866], [1.372, 2.728, 9.885], [-6.019, 7.187, 11.204], [-7.168, 9.642, 11.219], [3.026, 1.876, 11.303], [-1.771, 5.971, 11.308], [-0.397, 3.615, 11.32], [0.287, 7.626, 11.444], [2.096, 4.492, 11.457], [0.439, 1.097, 11.489], [-3.408, 8.056, 11.577], [-4.564, 10.473, 11.889], [-2.376, 4.0, 13.344], [1.295, 2.845, 13.518], [-4.318, 12.531, 13.565], [-1.485, 7.72, 13.546], [-5.284, 8.633, 13.602], [-0.02, 5.34, 13.587], [-6.638, 11.106, 13.713], [-3.782, 6.355, 13.698], [-1.048, 1.569, 13.713], [-2.881, 10.028, 13.797], [0.39, 7.139, 15.635], [-0.563, 3.447, 15.603], [-7.068, 9.271, 15.698], [-3.34, 8.196, 15.697], [3.101, 2.346, 15.668], [-1.922, 5.811, 15.61], [1.745, 4.768, 15.635], [-4.757, 10.592, 15.678], [-5.639, 6.851, 15.723], [0.795, 1.025, 15.688], [-3.776, 6.323, 17.716], [-0.098, 5.28, 17.701], [-6.594, 11.14, 17.728], [-2.894, 10.068, 17.727], [-1.043, 1.568, 17.7], [-5.198, 8.738, 17.741], [-1.478, 7.657, 17.725], [1.269, 2.894, 17.717], [-4.292, 12.465, 17.736], [-2.403, 3.951, 17.708], [-5.641, 6.867, 19.757], [-1.946, 5.804, 19.763], [0.801, 1.017, 19.762], [-4.74, 10.604, 19.771], [1.742, 4.745, 19.768], [-3.336, 8.204, 19.761], [0.363, 7.134, 19.765], [3.108, 2.353, 19.769], [-7.045, 9.267, 19.767], [-0.568, 3.414, 19.762]]}, "structure_relaxed_in_r2scan": {"lattice_angstrom": [[4.615, 2.664, 0.0], [-9.23, 10.658, 0.0], [4.588, -2.324, 36.45]], "species": ["Nb", "Nb", "Nb", "Nb", "Nb", "Pd", "Pd", "Pd", "Pd", "Pd", "Pd", "Pd", "Pd", "Pd", "Pd", "Pd", "Pd", "Pd", "Pd", "Pd", "Si", "Si", "Si", "Si", "Si", "Si", "Si", "Si", "Si", "C", "C", "C", "C", "C", "C", "C", "C", "C", "Si", "Si", "Si", "Si", "Si", "Si", "Si", "Si", "Si", "C", "C", "C", "C", "C", "C", "C", "C", "C", "Si", "Si", "Si", "Si", "Si", "Si", "Si", "Si", "Si", "C", "C", "C", "C", "C", "C", "C", "C", "C", "Si", "Si", "Si", "Si", "Si", "Si", "Si", "Si", "Si", "C", "C", "C", "C", "C", "C", "C", "C", "C", "Si", "Si", "Si", "Si", "Si", "Si", "Si", "Si", "Si", "C", "C", "C", "C", "C", "C", "C", "C", "C", "Si", "Si", "Si", "Si", "Si", "Si", "Si", "Si", "Si", "C", "C", "C", "C", "C", "C", "C", "C", "C", "Si", "Si", "Si", "Si", "Si", "Si", "Si", "Si", "Si", "C", "C", "C", "C", "C", "C", "C", "C", "C", "Si", "Si", "Si", "Si", "Si", "Si", "Si", "Si", "Si", "C", "C", "C", "C", "C", "C", "C", "C", "C", "Si", "Si", "Si", "Si", "Si", "Si", "Si", "Si", "Si", "Pd", "Pd", "Pd", "Pd", "Pd", "Pd", "Pd", "Pd", "Pd", "Pd", "Pd", "Pd", "Pd", "Pd", "Pd", "Nb", "Nb", "Nb", "Nb", "Nb", "Pd", "Pd", "Pd", "Pd", "Pd", "Pd", "Pd", "Pd", "Pd", "Pd", "Pd", "Pd", "Pd", "Pd", "Pd", "Nb", "Nb", "Nb", "Nb", "Nb", "Pd", "Pd", "Pd", "Pd", "Pd", "Pd", "Pd", "Pd", "Pd", "Pd"], "cartesian_positions_angstrom": [[-4.725, 7.605, -14.672], [1.747, 1.747, -14.675], [-1.962, 2.792, -14.673], [-3.775, 11.337, -14.674], [-0.992, 6.56, -14.636], [-6.098, 9.998, -14.668], [4.046, 3.065, -14.671], [-3.343, 5.204, -14.675], [0.352, 4.156, -14.67], [-2.386, 8.933, -14.666], [-2.91, 7.064, -12.742], [-1.525, 4.632, -12.743], [-4.177, 9.532, -12.724], [-0.013, 2.303, -12.723], [-5.764, 11.859, -12.7], [-8.014, 10.428, -12.695], [2.273, 3.68, -12.632], [-6.458, 8.162, -12.618], [0.761, 5.999, -12.582], [-0.585, 8.364, -12.571], [-0.037, 7.082, -10.436], [-1.57, 9.751, -10.444], [1.508, 4.424, -10.444], [-7.722, 9.753, -10.42], [3.048, 1.76, -10.419], [-0.018, 1.764, -10.41], [-4.634, 9.76, -10.407], [-3.089, 7.098, -10.394], [-1.55, 4.432, -10.395], [-4.635, 6.205, -9.776], [-3.096, 3.539, -9.773], [-6.175, 8.875, -9.774], [3.062, 3.537, -9.774], [1.513, 0.876, -9.751], [-4.638, 11.53, -9.749], [-1.56, 6.204, -9.737], [-0.015, 3.546, -9.758], [-3.09, 8.87, -9.757], [-4.636, 6.204, -7.875], [1.518, 6.205, -7.874], [-6.172, 8.872, -7.876], [3.06, 3.541, -7.876], [-7.712, 11.534, -7.867], [-4.636, 11.534, -7.866], [-1.557, 6.206, -7.86], [-0.014, 3.544, -7.871], [-3.091, 8.873, -7.87], [-3.097, 5.317, -7.244], [-4.632, 7.983, -7.25], [-6.172, 10.646, -7.241], [-1.555, 2.655, -7.25], [4.596, 2.654, -7.24], [1.524, 2.655, -7.244], [-0.016, 5.319, -7.239], [-1.554, 7.984, -7.24], [-3.092, 10.649, -7.243], [-6.163, 10.651, -5.35], [-4.624, 7.988, -5.354], [-3.085, 10.653, -5.352], [-3.088, 5.322, -5.351], [-1.547, 7.989, -5.35], [-1.548, 2.659, -5.354], [-0.008, 5.323, -5.35], [-0.01, -0.005, -5.35], [1.53, 2.659, -5.352], [1.531, 0.884, -4.716], [-6.16, 8.876, -4.716], [-4.623, 11.541, -4.716], [-4.623, 6.213, -4.716], [-3.085, 8.877, -4.717], [1.531, 6.212, -4.716], [-1.547, 6.212, -4.716], [3.068, 3.549, -4.716], [-0.008, 3.547, -4.717], [1.538, 0.888, -2.831], [-6.153, 8.882, -2.831], [-4.615, 11.546, -2.831], [-4.615, 6.217, -2.831], [-3.077, 8.882, -2.831], [1.538, 6.217, -2.831], [-1.538, 6.217, -2.831], [3.077, 3.553, -2.831], [0.0, 3.553, -2.831], [0.0, 1.776, -2.204], [-7.692, 9.77, -2.204], [-6.153, 12.434, -2.204], [-1.538, 9.77, -2.204], [-4.615, 9.77, -2.204], [0.0, 7.105, -2.204], [-3.077, 7.105, -2.204], [1.538, 4.441, -2.204], [-1.538, 4.441, -2.204], [0.0, 1.776, -0.317], [-7.692, 9.77, -0.317], [-6.153, 12.434, -0.317], [-1.538, 9.77, -0.317], [-4.615, 9.77, -0.317], [0.0, 7.105, -0.317], [-3.077, 7.105, -0.317], [1.538, 4.441, -0.317], [-1.538, 4.441, -0.317], [-6.153, 10.658, 0.307], [-4.615, 7.993, 0.307], [-3.077, 10.658, 0.307], [-3.077, 5.329, 0.307], [-1.538, 7.993, 0.307], [-1.538, 2.664, 0.307], [0.0, 5.329, 0.307], [0.0, 0.0, 0.307], [1.538, 2.664, 0.307], [-6.153, 10.658, 2.2], [-4.615, 7.993, 2.2], [-3.077, 10.658, 2.2], [-3.077, 5.329, 2.2], [-1.538, 7.993, 2.2], [-1.538, 2.664, 2.2], [0.0, 5.329, 2.2], [0.0, 0.0, 2.2], [1.538, 2.664, 2.2], [0.0, 1.776, 2.831], [-7.692, 9.77, 2.831], [-6.153, 12.434, 2.831], [-1.538, 9.77, 2.831], [-4.615, 9.77, 2.831], [0.0, 7.105, 2.831], [-3.077, 7.105, 2.831], [1.538, 4.441, 2.831], [-1.538, 4.441, 2.831], [-0.003, 1.777, 4.732], [-7.69, 9.78, 4.709], [-6.156, 12.434, 4.716], [-1.538, 9.767, 4.712], [-4.609, 9.764, 4.707], [-0.004, 7.111, 4.713], [-3.076, 7.097, 4.723], [1.545, 4.432, 4.716], [-1.532, 4.443, 4.719], [1.536, 0.898, 5.367], [-6.156, 8.884, 5.328], [-4.607, 11.544, 5.314], [-4.625, 6.22, 5.368], [-3.07, 8.871, 5.343], [1.534, 6.213, 5.316], [-1.528, 6.218, 5.36], [3.078, 3.537, 5.378], [0.008, 3.56, 5.365], [1.532, 6.212, 7.176], [-4.597, 11.54, 7.174], [-6.158, 8.891, 7.2], [-3.067, 8.865, 7.224], [-1.52, 6.217, 7.255], [0.01, 3.572, 7.261], [1.534, 0.905, 7.266], [-4.63, 6.229, 7.271], [3.087, 3.526, 7.288], [-3.081, 5.334, 7.793], [-1.534, 2.655, 7.794], [-6.143, 10.678, 7.803], [-3.064, 10.637, 7.813], [-4.625, 8.022, 7.852], [-9.198, 10.622, 7.885], [0.02, 5.347, 7.929], [-1.548, 7.977, 7.932], [1.52, 2.674, 7.96], [-2.922, 4.971, 9.594], [-1.762, 2.967, 9.594], [-5.817, 10.728, 9.646], [-3.253, 10.577, 9.692], [-4.762, 8.432, 9.688], [-4.455, 12.86, 9.734], [0.258, 5.52, 9.885], [-1.597, 7.905, 9.837], [1.375, 2.733, 9.873], [-6.06, 7.161, 11.168], [-7.154, 9.644, 11.255], [3.034, 1.874, 11.3], [-1.77, 5.98, 11.315], [-0.386, 3.607, 11.334], [0.271, 7.64, 11.405], [2.097, 4.482, 11.425], [0.464, 1.098, 11.478], [-3.421, 8.046, 11.554], [-4.54, 10.463, 11.856], [-2.406, 4.003, 13.327], [1.323, 2.832, 13.483], [-4.348, 12.565, 13.536], [-1.481, 7.783, 13.492], [-5.361, 8.583, 13.529], [-0.041, 5.328, 13.58], [-6.629, 11.098, 13.719], [-3.739, 6.352, 13.696], [-1.041, 1.618, 13.714], [-2.964, 10.027, 13.823], [0.386, 7.148, 15.607], [-0.565, 3.46, 15.584], [-7.089, 9.271, 15.671], [-3.357, 8.195, 15.669], [3.099, 2.358, 15.644], [-1.922, 5.824, 15.586], [1.74, 4.78, 15.605], [-4.784, 10.595, 15.653], [-5.649, 6.85, 15.683], [0.796, 1.035, 15.656], [-3.782, 6.331, 17.706], [-0.108, 5.293, 17.689], [-6.601, 11.142, 17.72], [-2.908, 10.073, 17.713], [-1.042, 1.577, 17.69], [-5.211, 8.731, 17.733], [-1.48, 7.67, 17.712], [1.271, 2.911, 17.703], [-4.304, 12.483, 17.724], [-2.411, 3.955, 17.688], [-5.651, 6.873, 19.73], [-1.954, 5.811, 19.733], [0.795, 1.028, 19.732], [-4.752, 10.609, 19.742], [1.737, 4.758, 19.736], [-3.347, 8.211, 19.733], [0.353, 7.145, 19.737], [3.101, 2.365, 19.735], [-7.058, 9.276, 19.737], [-0.573, 3.428, 19.727]]}}], "notes_on_the_results": {"notes": ["the search could add or remove atoms at the chemical potentials given, as if from a reservoir, and the interface energy includes what that gained; had the two crystals been their only source, with pure elements left over, the same cells would give 2.05 J/m², or less if those elements reacted in turn"]}, "run_times": ["structure search with the learned potential PET-MAD, 2 runs (159 to 223 atoms): 586 to 995 s each on 16 vCPUs (AMD EPYC, Intel Xeon).", "r²SCAN relaxation in our DFT code (223 atoms): 706 s on 16 vCPUs (AMD EPYC).", "r²SCAN single point in our DFT code (223 atoms): 941 s on 16 vCPUs (AMD EPYC)."]}